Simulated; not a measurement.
{"material": "amorphous SiO₂/largely crystalline HfO₂ with an oxide layer of Bi, at 3.6×10¹⁴ cations/cm²", "family": "thinner and thicker dipole layers between amorphous silica and largely crystalline hafnia", "design": {"dopant": "Bi", "codopant": null, "share": 50, "cations": 4}, "added_cations_1e14_per_cm2": {"Bi": 3.63}, "method": "Learned potentials made this structure. NEP89 quenched the two films, and PET-MAD relaxed them, and then, with every mass set to 25 u, melted the middle of the stack at 5000 K, held it at 3200 K for 4.5 ps, cooled it to 1400 K in 9 ps and then to 100 K, and relaxed it. r²SCAN at 500 eV (PAW, Γ point, dipole correction) then relaxed it for up to 12 steps, towards 0.12 eV/Å. Atoms tagged 0 stayed where the potentials put them, and those tagged 2 moved as one body. The undoped stacks' and crystalline oxides' values were calculated beforehand in the DFT code, with the same PAW files. A threshold shift is the vacuum step of a blank, which is the same stack with a layer of HfO₂, less this stack's. The blank's layer has as many cations as this one. What HSE06 adds to the blank is taken from a blank with eight. No cell was tested for whether bonds still join the silica to the hafnia.", "check_against_measurements": "At this dose the method failed its check. With La, Al and Y, mean shifts from the blank were 0.165 V off, where predicting no shift gives 0.166, though the three came out in the measured order. From the stack with no layer, which wasn't the check's zero, they were 0.05 V off. The measured values were interpolated or scaled from other doses, and the other elements and quantities are unchecked at this one. No measured shift was compared for Bi.", "limits": "There is no silicon channel, gate metal or fixed charge, and the layer was put at the interface by hand. The potentials have no explicit long-range electrostatics. PET-MAD's energies favour large dipoles more than r²SCAN's do, so it probably exaggerates differences between layers. The slab's free faces can set its gap. The melt's height is fixed by an assumed volume for each oxide, which the added thickness mostly repeats.", "note": "This is one small glass. Its step scatters from glass to glass by 0.6 to 1.2 V, depending on the layer, so only the mean of many is a prediction. A state's shares are as the DFT code divides it among the atoms, and another division would give other shares.", "zero_of_the_shifts": "The blank only adds HfO₂ to HfO₂, which should shift nothing, yet its vacuum step lies 0.21 ± 0.05 V from that of the stack with no layer, for an unknown cause. So the zero of these shifts is unsure by about that much, and those from the blank were mostly more negative than the measured ones.", "threshold_shift_of_all_cells_V": {"mean": -0.483, "standard_error": 0.069, "cells": 128, "mean_from_the_stack_with_no_layer": -0.269}, "r2SCAN": {"vacuum_step_hafnia_less_silica_eV": -0.525, "slab_gap_eV": 3.35, "highest_filled_state_shares": {"Si": 0.0, "O": 0.83, "Hf": 0.03, "Bi": 0.15}, "lowest_empty_state_shares": {"Si": 0.01, "O": 0.45, "Hf": 0.07, "Bi": 0.47}, "threshold_shift_V": -1.639, "largest_force_left_eV_per_angstrom": 0.088, "dopants": {"Bi": {"effective_coordination_number": 3.83, "oxygen_bond_angstrom": 2.209, "share_of_its_oxygens_on_Si": 0.08, "share_of_its_oxygens_on_Hf": 0.85}}, "Si_O_Si_bridges": 47, "oxygens_on_one_Si": 2, "O_O_bonds": 0}, "structure_from_the_learned_potentials": {"cell_angstrom": [10.5, 10.5, 28.0], "elements": "Si Si O O Si O Si O O O O O Si O O O Si O O O O Si O O Si O O O O O Si O O O O O O Si O O Si O O O Si O O O O O O Si O Si O O O Si O Si Si O Si Si Si Si Si O Si O Si O O O O Hf O Hf O O Hf O O Hf Hf Hf O Hf Hf O Hf O O O O O O O O Hf Hf O O O Hf Hf O Hf O O O O O Hf O O Hf Hf O O O Hf O O O O O Hf O O O Hf Hf O O O O Hf Hf Hf O O O O O Bi O O O Bi O Bi O Bi", "tags": "1110110010101001010011110011100110001110111001110010000001111010000001102221222211111211211112222121222122122211211222111121112111222122112121211111111111", "positions_angstrom": [[9.778, 7.496, 11.564], [9.997, 4.635, 11.233], [9.498, 7.594, 9.97], [8.092, 8.083, 7.699], [0.212, 2.881, 8.994], [8.363, 7.557, 12.34], [3.524, 4.917, 7.724], [3.116, 3.634, 6.78], [1.956, 9.525, 10.417], [4.098, 6.416, 5.232], [4.087, 3.201, 11.325], [0.769, 2.7, 5.803], [1.392, 9.77, 11.95], [2.774, 8.664, 6.202], [2.64, 6.227, 7.365], [7.656, 1.416, 9.644], [5.498, 5.743, 5.864], [0.23, 4.309, 9.803], [1.29, 6.825, 5.276], [4.812, 10.078, 5.796], [4.356, 8.42, 10.159], [4.457, 4.581, 10.531], [0.013, 6.049, 11.854], [3.905, 0.502, 10.772], [6.309, 0.128, 5.99], [5.06, 5.32, 7.371], [5.72, 8.049, 12.439], [4.333, 5.986, 11.358], [3.426, 4.633, 9.295], [6.863, 2.955, 7.434], [2.055, 2.389, 6.759], [5.177, 2.03, 9.203], [3.772, 0.394, 15.498], [10.346, 6.828, 7.618], [1.585, 2.335, 8.317], [8.13, 5.674, 8.712], [0.818, 0.791, 12.208], [7.466, 0.884, 11.174], [6.098, 1.578, 11.702], [6.619, 6.899, 5.808], [10.193, 1.804, 11.68], [10.292, 1.766, 10.067], [6.56, 6.868, 10.335], [3.594, 10.123, 8.231], [2.75, 7.057, 5.971], [8.371, 4.801, 11.097], [6.017, 4.41, 10.062], [7.341, 9.774, 11.279], [6.418, 1.572, 5.231], [9.166, 7.465, 5.376], [8.706, 1.337, 12.099], [3.431, 10.082, 6.625], [10.021, 4.987, 5.866], [7.791, 7.989, 6.091], [2.642, 0.963, 6.261], [6.151, 4.342, 5.257], [6.517, 0.387, 7.575], [5.188, 7.364, 11.065], [0.164, 8.721, 12.076], [3.457, 9.752, 9.827], [4.796, 1.831, 10.772], [9.66, 3.036, 7.786], [7.272, 5.424, 10.059], [9.029, 7.041, 8.538], [10.364, 6.546, 6.006], [6.956, 3.012, 5.8], [6.589, 1.735, 8.461], [8.534, 3.008, 5.404], [9.867, 3.431, 6.212], [10.381, 3.354, 12.175], [7.227, 8.706, 12.516], [7.341, 9.453, 5.538], [5.971, 7.393, 22.763], [8.363, 9.142, 20.756], [3.164, 0.392, 22.71], [5.445, 0.318, 17.181], [5.642, 2.143, 20.952], [9.78, 0.389, 21.241], [5.97, 0.393, 22.763], [3.114, 9.144, 20.753], [0.341, 7.372, 17.24], [9.533, 0.307, 19.065], [9.595, 2.205, 17.285], [3.045, 2.179, 18.637], [0.308, 3.885, 17.315], [7.115, 9.142, 22.34], [1.772, 7.421, 18.694], [8.16, 2.174, 18.685], [4.529, 7.393, 21.236], [4.398, 5.754, 17.098], [2.871, 9.187, 18.655], [1.606, 9.296, 16.879], [4.318, 8.98, 17.159], [5.642, 5.642, 20.951], [3.113, 2.144, 20.754], [0.722, 0.389, 22.766], [3.113, 5.646, 20.754], [3.589, 3.759, 15.21], [8.412, 3.893, 22.715], [8.175, 5.63, 18.554], [1.867, 5.64, 22.341], [5.971, 3.894, 22.765], [0.392, 9.141, 20.953], [10.034, 0.408, 15.413], [7.116, 5.642, 22.341], [1.866, 2.14, 22.341], [6.855, 9.051, 16.928], [7.116, 2.141, 22.341], [0.721, 3.89, 22.769], [3.162, 3.892, 22.709], [6.982, 6.013, 16.924], [4.273, 7.347, 19.137], [8.363, 2.144, 20.757], [5.661, 7.373, 17.573], [4.618, 2.19, 17.301], [3.163, 7.393, 22.712], [9.779, 7.39, 21.241], [4.53, 3.893, 21.237], [1.734, 3.828, 18.743], [9.467, 3.938, 19.133], [7.047, 3.767, 18.273], [3.006, 5.583, 18.628], [0.391, 5.64, 20.954], [4.291, 0.331, 19.038], [6.984, 0.475, 18.646], [9.503, 7.427, 19.041], [0.39, 2.141, 20.956], [8.234, 10.14, 15.55], [4.191, 3.937, 19.161], [1.775, 0.426, 18.838], [0.723, 7.39, 22.766], [1.868, 9.139, 22.34], [9.779, 3.89, 21.242], [0.772, 7.322, 15.27], [8.412, 7.393, 22.716], [8.412, 0.391, 22.714], [1.704, 2.019, 16.89], [8.144, 9.124, 18.688], [4.53, 0.394, 21.238], [0.276, 0.43, 17.338], [5.641, 9.143, 20.95], [6.97, 1.063, 16.029], [8.363, 5.644, 20.756], [9.435, 9.106, 17.076], [1.734, 5.601, 16.957], [1.881, 5.503, 14.798], [7.442, 9.406, 13.926], [6.984, 7.425, 19.051], [2.477, 9.56, 13.099], [5.562, 4.008, 16.458], [0.643, 3.9, 15.252], [2.413, 2.087, 14.859], [9.685, 5.624, 17.184], [2.947, 8.964, 15.1]]}, "structure_after_r2SCAN": {"cell_angstrom": [10.5, 10.5, 28.0], "elements": "Si Si O O Si O Si O O O O O Si O O O Si O O O O Si O O Si O O O O O Si O O O O O O Si O O Si O O O Si O O O O O O Si O Si O O O Si O Si Si O Si Si Si Si Si O Si O Si O O O O Hf O Hf O O Hf O O Hf Hf Hf O Hf Hf O Hf O O O O O O O O Hf Hf O O O Hf Hf O Hf O O O O O Hf O O Hf Hf O O O Hf O O O O O Hf O O O Hf Hf O O O O Hf Hf Hf O O O O O Bi O O O Bi O Bi O Bi", "tags": "1110110010101001010011110011100110001110111001110010000001111010000001102221222211111211211112222121222122122211211222111121112111222122112121211111111111", "positions_angstrom": [[9.783, 7.484, 11.56], [9.995, 4.624, 11.233], [9.507, 7.589, 9.964], [8.092, 8.083, 7.699], [0.211, 2.875, 8.996], [8.36, 7.531, 12.318], [3.524, 4.917, 7.724], [3.116, 3.634, 6.78], [1.943, 9.516, 10.394], [4.098, 6.416, 5.232], [4.095, 3.195, 11.318], [0.769, 2.7, 5.803], [1.392, 9.757, 11.935], [2.774, 8.664, 6.202], [2.64, 6.227, 7.365], [7.658, 1.425, 9.639], [5.498, 5.743, 5.864], [0.23, 4.302, 9.804], [1.29, 6.825, 5.276], [4.812, 10.078, 5.796], [4.354, 8.419, 10.151], [4.461, 4.578, 10.529], [0.018, 6.038, 11.847], [3.893, 0.501, 10.766], [6.309, 0.128, 5.99], [5.06, 5.32, 7.371], [5.734, 8.051, 12.424], [4.338, 5.984, 11.356], [3.428, 4.632, 9.293], [6.863, 2.955, 7.434], [2.055, 2.389, 6.759], [5.177, 2.024, 9.2], [3.859, 0.437, 15.422], [10.346, 6.828, 7.618], [1.585, 2.335, 8.317], [8.13, 5.674, 8.712], [0.827, 0.779, 12.197], [7.467, 0.87, 11.162], [6.095, 1.55, 11.697], [6.619, 6.899, 5.808], [10.196, 1.789, 11.68], [10.295, 1.758, 10.064], [6.552, 6.865, 10.315], [3.594, 10.123, 8.231], [2.75, 7.057, 5.971], [8.37, 4.793, 11.088], [6.016, 4.406, 10.055], [7.352, 9.756, 11.23], [6.418, 1.572, 5.231], [9.166, 7.465, 5.376], [8.709, 1.315, 12.085], [3.431, 10.082, 6.625], [10.021, 4.987, 5.866], [7.791, 7.989, 6.091], [2.642, 0.963, 6.261], [6.151, 4.342, 5.257], [6.517, 0.387, 7.575], [5.189, 7.364, 11.055], [0.153, 8.72, 12.062], [3.448, 9.748, 9.826], [4.796, 1.82, 10.769], [9.66, 3.036, 7.786], [7.27, 5.421, 10.055], [9.029, 7.041, 8.538], [10.364, 6.546, 6.006], [6.956, 3.012, 5.8], [6.589, 1.735, 8.461], [8.534, 3.008, 5.404], [9.867, 3.431, 6.212], [10.372, 3.342, 12.171], [7.245, 8.702, 12.483], [7.341, 9.453, 5.538], [6.032, 7.448, 22.711], [8.424, 9.197, 20.703], [3.225, 0.447, 22.658], [5.513, 0.38, 17.11], [5.703, 2.198, 20.9], [9.841, 0.444, 21.189], [6.032, 0.448, 22.711], [3.175, 9.199, 20.701], [0.417, 7.43, 17.184], [9.597, 0.363, 19.013], [9.684, 2.259, 17.244], [3.12, 2.233, 18.584], [0.382, 3.942, 17.262], [7.176, 9.197, 22.288], [1.841, 7.487, 18.63], [8.239, 2.229, 18.638], [4.59, 7.448, 21.184], [4.49, 5.786, 17.048], [2.945, 9.246, 18.61], [1.692, 9.364, 16.812], [4.394, 9.036, 17.11], [5.703, 5.697, 20.899], [3.174, 2.199, 20.702], [0.783, 0.444, 22.714], [3.174, 5.701, 20.702], [3.647, 3.809, 15.14], [8.473, 3.949, 22.663], [8.257, 5.69, 18.499], [1.928, 5.695, 22.289], [6.032, 3.949, 22.712], [0.453, 9.196, 20.901], [10.086, 0.459, 15.364], [7.177, 5.697, 22.289], [1.928, 2.196, 22.289], [6.935, 9.088, 16.871], [7.177, 2.197, 22.289], [0.782, 3.946, 22.717], [3.223, 3.948, 22.657], [7.07, 6.076, 16.88], [4.338, 7.397, 19.08], [8.424, 2.199, 20.704], [5.742, 7.426, 17.534], [4.695, 2.254, 17.232], [3.224, 7.448, 22.66], [9.84, 7.445, 21.189], [4.591, 3.949, 21.185], [1.805, 3.877, 18.684], [9.532, 3.998, 19.072], [7.114, 3.811, 18.192], [3.088, 5.633, 18.576], [0.452, 5.696, 20.902], [4.362, 0.392, 18.972], [7.062, 0.537, 18.568], [9.57, 7.48, 18.977], [0.452, 2.196, 20.904], [8.299, 10.167, 15.494], [4.26, 3.988, 19.099], [1.838, 0.473, 18.794], [0.784, 7.446, 22.714], [1.929, 9.194, 22.288], [9.84, 3.945, 21.19], [0.884, 7.385, 15.216], [8.473, 7.448, 22.664], [8.473, 0.446, 22.662], [1.793, 2.056, 16.834], [8.214, 9.178, 18.64], [4.592, 0.449, 21.186], [0.343, 0.487, 17.287], [5.702, 9.198, 20.898], [7.032, 1.091, 15.942], [8.424, 5.7, 20.704], [9.519, 9.159, 17.029], [1.817, 5.655, 16.903], [1.969, 5.538, 14.75], [7.492, 9.432, 13.869], [7.046, 7.485, 19.015], [2.495, 9.519, 13.053], [5.664, 4.06, 16.392], [0.731, 3.94, 15.2], [2.488, 2.123, 14.807], [9.77, 5.681, 17.127], [3.026, 8.996, 15.069]]}, "run_times": ["melt and quench of 2 cells with the learned potential PET-MAD, 64 runs (154 atoms): 1,754 to 5,091 s each on 4 vCPUs (AMD EPYC, Intel Xeon).", "r²SCAN relaxation, 128 runs (154 atoms): 95 to 1,143 s each on 16 vCPUs (AMD EPYC, Intel Xeon).", "HSE06 single point, 4 runs (154 atoms): 344 to 1,081 s each on 16 vCPUs (AMD EPYC, Intel Xeon)."]}